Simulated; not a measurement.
{"formula": "ErPS", "space_group": "Pnma", "property": "electronic permittivity and Born charges", "method": {"name": "HSE06 perturbation theory, with the ions held, on the structure from r²SCAN", "program": "our DFT code", "known_error": "In our tests of HSE06 on 19 crystals without moments, the electronic permittivity was typically 2% from the measured one, and at worst 35% too low, but no tested crystal had 4f in the core."}, "notes": ["The structure's stability wasn't tested in HSE06.", "The remaining notes are on the crystal's structure and ground state.", "Er is calculated as trivalent, with its 4f electrons held in the core, so their moment and levels are left out. Its PAW file is pslibrary's, regenerated with an added f projector that was set by agreement with VASP."], "caution": "Some of these results are doubtful; see the notes after them.", "structure": {"cell": {"a": 5.305, "b": 5.275, "c": 16.562}, "sites": [["Er", "4c", 0.0124, 0.25, 0.1464], ["Er", "4c", 0.4853, 0.25, 0.8618], ["P", "8d", 0.208, 0.5364, 0.9974], ["S", "4c", 0.009, 0.25, 0.3156], ["S", "4c", 0.4867, 0.25, 0.6889]], "relaxed_in": "r²SCAN", "starting_structure": "a calculated one from the Materials Project"}, "values": {"electronic_permittivity": null, "refractive_index": null, "principal_refractive_indices": null, "birefringence": null, "reflectance_below_the_gap": null, "electronic_polarisability_Å3_per_formula_unit": null, "electronic_permittivity_tensor": null, "born_charges_e": null}, "ground_state": {"method": "r²SCAN", "program": "our DFT code", "energy_above_hull_meV_per_atom": 0, "magnetic_order_without_4f_moments": "none"}, "notes_on_the_results": {"notes": ["The numbers that follow are only as calculated, and are too unsure to count as results. The response to a field didn't converge with the k-points of our usual mesh, and no finer one was run.", "Electronic permittivity ε∞, with the ions held: 10.00 along a, 11.38 along b and 8.71 along c, with a mean of 10.03. Well below the gap and above the vibrations, the mean gives a refractive index of 3.167, and the birefringence is 0.422.", "Born charges in e, as means over directions: Er1 +3.68 (principal values +3.22, +3.76 and +4.07), Er2 +3.59 (principal values +3.33, +3.49 and +3.96), P −1.10 (principal values −1.50, −1.29 and −0.50), S1 −2.61 (principal values −2.88, −2.67 and −2.28), S2 −2.47 (principal values −2.75, −2.47 and −2.21).", "Where the gap without exact exchange is narrow or closed, as it is here, HSE06's electronic permittivity can be far off.", "The remaining notes are on the crystal's structure and ground state.", "Learned potentials relaxed some other structures of this formula and put them higher, and DFT didn't calculate them, so one may still be lower.", "In r²SCAN, a gap as narrow as this crystal's is often half the real one, or less."]}, "run_times": {"this_property": ["Our DFT code, HSE06 single point (24 atoms, 18 k-points): 2.7 min on 16 vCPUs (Intel Xeon).", "Our DFT code, HSE06 DFPT permittivity and Born charges with their ground state (24 atoms, 18 k-points): 34 min on 32 vCPUs (Intel Xeon).", "Together these used 19 vCPU-hours."]}}